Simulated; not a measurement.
{"property": "adsorption energy", "adsorbate": "GaCl3", "adsorbate_name": "gallium trichloride", "adsorbate_formula": "Cl3Ga", "surface": "bare Rh(111)", "series": ["Adsorption of compounds of Ga on bare Rh(111), changing the ligands", "Adsorption of the compounds MCl3 on bare Rh(111), changing the central atom M", "Adsorption of GaCl3 on the close-packed faces of bare metals, changing the metal"], "definition": "The energy of the slab with one adsorbate, less those of the relaxed clean slab and the free adsorbate, so that a negative one means binding. It has no zero-point, thermal or spin–orbit term.", "method": "Plane-wave PAW DFT, with a dipole correction and Gaussian smearing of 0.2 eV, extrapolated to none. r²SCAN+rVV10 relaxed the slabs at a cutoff of 570 eV with a shifted 2×2 mesh, and their energies are single points with a Γ-centred 3×3 mesh. rev-vdW-DF2 and vdW-DF2 each relaxed the lowest structure and its references again, with no search of its own (so a looser form may be lower in it) and with the slab scaled to its own lattice, at 510 eV (570 for vdW-DF2). The free adsorbate is in a box, at Γ with 0.01 eV of smearing. The DFT code's cutoffs are the middle of a smooth edge, and its single points have its search for lower electronic states. The slab's runs have no spin, though r²SCAN+rVV10 would lower the clean one's free energy at this smearing by 0.10 eV by making it magnetic, which is probably an artefact.", "slab": "The slab was cut from the bulk crystal, with 4 atomic layers. The lowest 2 are held at the bulk's places. Its cell has 64 Rh, and one adsorbate on one side, which is 1.01 per nm².", "search": "The learned potential PET-MAD with D3 and another learned potential proposed poses from 208 starts and 48 further moves. DFT took a few steps in 21 trials, and went on to relax 5. The search was for the whole molecule, and didn't look for its reactions, whose products may lie much lower. Starts were put in contact, so a barrier may lie between the gas and a structure here.", "known_errors": "Against 16 measured energies of NH₃ and small organic molecules on Cu, Ag, Au and Pt, r²SCAN+rVV10 failed our check. It missed them by 0.22 eV on average (31% of their mean), always binding too strongly, and changes between like cases by 0.22 eV (42%). The other methods' errors in the energies were 11% in rev-vdW-DF2, 34% in vdW-DF2 and 55% in RPBE (4 cases). None of those adsorbates had Cl or Ga. Against the RPA on its own structures, on Cu, Ru, Mo and TiN, r²SCAN+rVV10 bound molecules more strongly by 0.42 eV on average (44%, in 38 cases), and atoms and radicals by 0.45 eV (12%, in 17). rev-vdW-DF2 did so by 21% and 13%. In 70 random cases, two searches that were at least as thorough as this one differed by over 0.05 eV in five (by up to 1.2 eV, or about 50%), and in a sixth only one of them found a minimum with the molecule whole. So a lower structure is missed in a few per cent or more. In 25 cases, 1.3 to 2 times the area moved the energy by 0.02 eV on average (1%), and 0.19 at most. On ten metallic faces two more held layers moved CO's and O's energies by 0.06 eV on average (2%), and by 0.13 at most.", "notes": ["The energies count from a single molecule, but its vapour can be largely dimers or larger clusters, from which it would bind less strongly."], "adsorption_energy_eV": {"r²SCAN+rVV10": -2.78, "rev-vdW-DF2": -2.42, "vdW-DF2": -1.86}, "agreement": "The 3 functionals agree on the sign. They span 0.92 eV, or 33% of r²SCAN+rVV10's value.", "lower_product_from_another_start": {"about": "So in r²SCAN+rVV10 the whole adsorbate is at best metastable. The barrier to this wasn't calculated and may be high, and other products may lie lower.", "binding": "It is split into ClGa (bonded to the surface's Rh) and 2 × Cl (bonded to the surface's Rh). Within the adsorbate 2 Ga–Cl bonds opened.", "energy_from_the_same_zero_eV": {"r²SCAN+rVV10": -3.75, "rev-vdW-DF2": -3.39, "vdW-DF2": -2.38}}, "log10_of_the_desorption_rate_per_s": {"about": "Only an estimate, which takes the binding energy for the barrier. Its prefactor of 1e16 per second is assumed, and could be off by two or three powers of ten. Each 0.1 eV of error in the energy is about another, and r²SCAN+rVV10 mostly binds too strongly, so the true rate is probably higher, and may lie outside the range. A reaction may come first.", "150 °C": {"r²SCAN+rVV10": -17, "range_over_the_functionals": [-17, -6]}, "300 °C": {"r²SCAN+rVV10": -8, "range_over_the_functionals": [-8, 0]}}, "in_r²SCAN+rVV10": {"geometry": {"about": "A bond here is a distance within 0.4 Å of the sum of two covalent radii, or 0.3 Å with H.", "binding": "Its Ga is bonded to 1 Rh of the surface; 2 of its Cl are each bonded to 1 Rh of the surface.", "bonds_to_the_surface": {"adsorbate Ga (which had bonds to 3 Cl) to surface Rh": {"ang": [2.38], "bond_index_ICOBI": [0.61]}, "adsorbate Cl (which had bonds to 1 Ga) to surface Rh": {"ang": [2.4, 2.4], "bond_index_ICOBI": [0.32, 0.32]}}, "height_of_its_lowest_Ga_over_the_outermost_Rh_ang": 2.28, "its_most_changed_bonds_free_and_adsorbed_ang": {"Ga–Cl": [[2.1, 2.375], [2.1, 2.365], [2.1, 2.137]]}, "angles_free_and_adsorbed_deg": {"at its bonded Ga": [[120.0, 120.0, 120.0], [94.0, 106.8, 107.3]]}, "largest_move_in_the_slab_but_for_H_ang": {"Rh": 0.09}, "shortest_distance_to_its_periodic_images_ang": 7.25}, "parts_of_the_energy_eV": {"straining_the_slab": 0.09, "straining_the_adsorbate": 1.97, "joining_the_two_in_those_shapes": -4.84}, "rVV10's_term_within_the_whole_eV": -0.56, "bader_charges_e": {"net_on_the_adsorbate's_atoms": -0.32, "at_its_closest_bonds_before_and_after": {"adsorbate Ga (which had bonds to 3 Cl)": [1.61, 1.27], "adsorbate Cl (which had bonds to 1 Ga)": [-0.54, -0.51], "surface Rh": [-0.06, -0.26]}}, "dipole_of_the_free_adsorbate_debye": 0.0, "work_function_clean_and_covered_eV": [5.23, 5.88], "d_band_centre_of_the_clean_site_from_the_fermi_level_eV": {"Rh": -1.91}, "vibrations": {"about": "Harmonic and unscaled. The slab is fixed but for atoms bonded to the adsorbate (unless 6.5 or more times as heavy as their partner), so some modes are partly the slab's. The zero-point change is with all of it fixed. The adsorbed list has only modes with over 12% of their kinetic energy on the adsorbate. Modes against the surface are rough, and those under 100 cm⁻¹ aren't listed.", "free_per_cm": [464, 464, 378, 138, 125, 125], "adsorbed_per_cm": [412, 275, 269, 246, 209, 189, 133, 123, 112, 103], "change_of_zero_point_energy_on_adsorption_eV": 0.01}, "other_relaxed_structures": [{"binding": "Its Ga is bonded to 1 Rh of the surface; 2 of its Cl are each bonded to 1 Rh of the surface.", "closest_bonds": ["adsorbate Ga (which had bonds to 3 Cl) to surface Rh, 2.35 Å", "adsorbate Cl (which had bonds to 1 Ga) to surface Rh, 2.40 Å"], "energy_from_the_same_zero_eV": -2.71}, {"binding": "Its Ga is bonded to 1 Rh of the surface; 3 of its Cl are each bonded to 1 Rh of the surface.", "closest_bonds": ["adsorbate Ga (which had bonds to 3 Cl) to surface Rh, 2.31 Å", "adsorbate Cl (which had bonds to 1 Ga) to surface Rh, 2.57 Å"], "energy_from_the_same_zero_eV": -2.59}], "structure": {"about": "In Å, from the slab's nearest atom, with z along the outward normal.", "cell_ang": [[10.714, 0.0, 0.0], [-5.357, 9.279, 0.0], [0.0, 0.0, 27.0]], "adsorbate": ["Ga 0.60 0.39 2.27", "Cl 1.09 2.70 2.42", "Cl -0.37 -0.16 4.10", "Cl 2.86 -0.28 2.44"], "nearest_atoms_of_the_slab": ["Rh 0.00 0.00 0.00", "Rh 1.35 2.37 0.06", "Rh 2.73 -0.01 0.07", "Rh 0.01 4.67 -0.02", "Rh 4.05 -2.33 -0.02", "Rh -1.35 2.33 -0.02", "Rh 2.71 4.67 -0.02", "Rh 1.35 -2.33 -0.02", "Rh 5.40 0.02 -0.02", "Rh 4.06 2.34 -0.02"]}}, "as_the_other_functionals_relaxed_it": {"rev-vdW-DF2": {"lattice_longer_by_percent": 0.6, "bond_from_its_Ga_to_Rh_ang": 2.39}, "vdW-DF2": {"lattice_longer_by_percent": 4.3, "bond_from_its_Ga_to_Rh_ang": 2.45}}, "orbital_levels_from_the_vacuum_eV": {"about": "An empty level within 1.2 eV of the vacuum is left out.", "r²SCAN+rVV10": {"free_adsorbate": {"highest_filled": -8.37, "lowest_empty": -2.71}}}, "runs_below": "They are those on the slab with its adsorbate, and any that ran out of memory. The references' had like inputs, and are left out with their warnings. The first steps were stopped after six on purpose, which the DFT code can call a failure.", "run_times": ["relaxations with a learned potential, and not DFT (68 atoms): 22 s on one shared H100.", "search for poses with the learned potential PET-MAD-S 1.6.0 and D3 (68 atoms): 736 s on 16 vCPUs (Intel Xeon).", "r²SCAN+rVV10 first steps from several poses in the DFT code, 6 runs (68 atoms): 311 to 1,504 s each on 8 vCPUs (AMD EPYC, Intel Xeon).", "r²SCAN+rVV10 relaxation, 2 runs (68 atoms): 191 to 327 s each on 8 vCPUs (Intel Xeon).", "r²SCAN+rVV10 forces at displaced structures, for vibrations, in the DFT code (68 atoms): 3,996 s on 8 vCPUs (Intel Xeon).", "r²SCAN+rVV10 single point, 4 runs (68 atoms): 648 to 1,468 s each on 8 vCPUs (Intel Xeon).", "rev-vdW-DF2 relaxation, 2 runs (68 atoms): 207 to 729 s each on 8 vCPUs (AMD EPYC, Intel Xeon).", "rev-vdW-DF2 single point, 2 runs (68 atoms): 112 to 129 s each on 8 vCPUs (AMD EPYC).", "vdW-DF2 relaxation, 2 runs (68 atoms): 207 to 235 s each on 8 vCPUs (AMD EPYC).", "vdW-DF2 single point, 2 runs (68 atoms): 89 to 151 s each on 8 vCPUs (AMD EPYC, Intel Xeon)."]}